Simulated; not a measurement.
{"formula": "Al2O3", "space_group": "C2/m", "property": "point defect", "of": {"defect": "Be on Al's site", "site": ["Al", "4i", 0.0904, 0, 0.2957]}, "method": {"name": "r²SCAN supercell at one k-point, searched from several starting structures in PBEsol, corrected for its size, and set against HSE06's band edges, with the energies of the states that are stable or nearly so from a larger supercell of 190 atoms", "program": "VASP 6.6.1, with our DFT code for the band edges and the permittivity, and pydefect 0.10.1 for the correction", "known_error": "Twenty-four acceptors' levels were 0.26 eV from measured ones on average, and mostly too deep, and localised holes were up to 0.8 eV too deep; formation energies were 0.5 eV off for Schottky and Frenkel pairs, nearly all in halides, and a like calculation of neutral oxygen vacancies was 0.8 eV off; those tests had no larger supercell, with which 21 acceptors' error fell from 0.22 to 0.16 eV."}, "notes": ["Only the nearest neighbours are listed, so longer bonds may be left out. An element's sites are numbered in the order in which the structure lists them. HSE06 often makes so wide a gap too narrow, by a few tenths of an eV or, in the widest, by over 2 eV, so levels may lie further from one edge or both than is given, and one just inside the true gap may be missed. The edges' error also passes into the formation energies of charged states, and of those with a shallow or localised carrier.", "The remaining notes are on the crystal's structure and ground state.", "A real form can lie above another if it is made at high pressure or temperature. DFT can also misrank two forms, as r²SCAN puts rutile above anatase, and hcp Co above bcc.", "The gap in r²SCAN is typically 20 to 30% too narrow, by our tests."], "caution": "Some of these results are doubtful; see the notes after them.", "structure": {"cell": {"a": 11.809, "b": 2.91, "c": 5.62, "beta": 104.05}, "sites": [["Al", "4i", 0.0904, 0, 0.2957], ["Al", "4i", 0.342, 0, 0.1828], ["O", "4i", 0.1606, 0, 0.6089], ["O", "4i", 0.1735, 0, 0.067], ["O", "4i", 0.4952, 0, 0.7573]], "relaxed_in": "r²SCAN", "starting_structure": "a measured one from the Crystallography Open Database"}, "values": {"host_band_gap_eV": 6.56, "stable_charges": [0, -1], "further_charges_may_be_stable": true, "transition_levels": [{"charges": "0/-1", "above_valence_band_eV": 1.95, "below_conduction_band_eV": 4.61, "kind": "hole localised at the defect"}], "formation_energy_with_fermi_level_at_valence_band_top_eV": {"+1": 2.52, "0": 1.71, "-1": 3.66}, "formation_energy_with_fermi_level_in_mid_gap_eV": 0.38, "growth_for_these_energies": {"favours_the_defect": "most", "chemical_potentials_from_elements_at_0_K_eV": {"Be": -5.21, "Al": -6.57}, "in_equilibrium_with": ["O₂ gas at 1000 K and 1 bar", "solid BeAl₆O₁₀ from the Materials Project"]}, "unpaired_electrons": {"0": 1, "-1": 0}, "capture_of_a_carrier": {"charge_before": 0, "captures": "electron", "zero_phonon_line_eV": 4.61, "relaxation_energy_eV": 1.48, "mean_phonon_energy_meV": 78, "huang_rhys_factor": 19.0, "classical_barrier_to_nonradiative_capture_eV": 1.65, "emission_peak_if_radiative_eV": 3.13, "emission_width_at_300_K_eV": 0.84}}, "ground_state": {"method": "r²SCAN", "program": "our DFT code", "energy_above_hull_meV_per_atom": 21, "magnetic_order": "none"}, "notes_on_the_results": {"notes": ["Charges from +1 to −1 were calculated, in a supercell of 100 atoms whose images lie 10.2 Å apart. There, at one mean-value k-point, away from Γ, VASP relaxed 37 defect structures with PBEsol, and then, with r²SCAN, the best at each charge that the defect held. A relaxation stops, often at its first step in the second functional, once it is predicted to gain under 4 meV more in the first or 8 meV in the second, and that gain is counted. One that runs out of steps may have up to 50 meV left. The size correction (after Kumagai and Oba) uses a static permittivity of 8.0 to 8.5 by axis. Each of two sites of Al had its own search through the charges. The numbers here are for the site Al1, on which the defect costs least in r²SCAN, to within 0.05 eV, at a charge of 0.", "Aligned by the mean electrostatic potential, HSE06's valence-band top lies 0.91 eV below r²SCAN's, and its conduction-band bottom 0.09 eV above r²SCAN's, whose gap is 5.56 eV with the supercell's settings. Unless it is said below, a deep level stays put while those edges move, so its depth changes by that edge's shift.", "With r²SCAN, VASP also relaxed the states that are stable or nearly so in a larger supercell, of 190 atoms whose images lie 12.9 Å apart, and corrected them likewise. That changed their energies by −0.01 eV at 0 with the hole trapped and −0.01 eV at −1. The results include those changes, while the structures, the relaxation that follows a capture and any other state's energy are the first cell's. Counting from the valence-band top, the first cell alone gave (0/−1) at 1.95 eV.", "At the level (0/−1) the hole is localised on a single O (one with 2 Al and 1 Be neighbours). Its energy is taken from the orbital that it empties, in the distorted cell with that orbital filled, since r²SCAN would spread it out, and moves with the valence-band top from r²SCAN to HSE06. It isn't known whether the defect can turn positive, since no starting structure put a second hole into the first one's distortion.", "At a charge of −1, it has 4 O at 1.64 to 1.80 Å, where Al had 4 O at 1.75 to 1.80 Å. At a charge of 0 the defect has the localised hole. 84% of its orbital is on one O. The O's bond to Be, of 1.67 Å, lengthens by 0.21 Å, and its 2 bonds to Al, of 1.85 Å, lengthen by 0.13 Å.", "At a charge of 0 the defect can capture an electron from the conduction-band bottom, which frees 4.61 eV. The atoms then move, by 1.4 amu^½ Å in mass-weighted distance, and give 1.48 eV to phonons, so the emission peaks at 3.13 eV. Of that relaxation, 0.44 eV is the correction for the cell's size, mostly for the ions' polarisation beyond it. The motion and its forces are only those within the cell. By the forces that set off that motion, the phonons' mean energy is 78 meV, and so the Huang–Rhys factor is 19. That makes the band 0.80 eV wide at half its height in the cold, and 0.84 eV at 300 K. The two states' parabolas cross 1.6 eV up, which is the classical barrier to capture without light. Any error in HSE06's gap passes into these energies. Stiff modes rule the phonons' mean energy, so the Huang–Rhys factor is a lower bound. In our tests in GaN, this method's emission peaks were 0.15 to 0.9 eV too low.", "The levels on the other site are only for information, and are from r²SCAN's energies in the first supercell, counted from HSE06's valence-band top. On Al2 it costs 0.99 eV more in mid-gap, and has (0/−1) at 1.77 eV.", "By this method a hole also traps itself in the perfect crystal, by 0.68 eV, so no more than the rest of its depth binds it to the defect.", "O₂ is taken as no richer than at 1000 K and 1 bar, and all else is at 0 K. With the Fermi level less than 2.91 eV below the conduction-band bottom its energy is below zero, so it would form until it had pushed the Fermi level back.", "The remaining notes are on the crystal's structure and ground state.", "The crystal lies 21 meV per atom above another structure of this formula, a measured one (COD 2300448) in space group R-3c."]}, "run_times": {"this_property": ["Our DFT code, r²SCAN single point (10 atoms, 96 k-points): 4 s on 4 vCPUs (AMD EPYC 9R45).", "Our DFT code, HSE06 single point with band energies (10 atoms, 80 k-points, bands at 3 k-points): 26 s on 16 vCPUs (AMD EPYC).", "Our DFT code, r²SCAN single point with band energies (10 atoms, 200 k-points, bands at 4 k-points): 7 s on 4 vCPUs (AMD EPYC).", "Our DFT code, r²SCAN DFPT Γ-point phonons, permittivity and Born charges with their ground state (10 atoms, 96 k-points, further k-points of its own for the field's response): 26 s on 4 vCPUs (Intel Xeon 6975P-C).", "pydefect, finite-size charge corrections, 51 runs: 2 to 3 s each on 4 vCPUs, summing to 2.0 min.", "Its runs, timed or not, include those on the perfect crystal, and any on an element, but not those behind its hull of competing phases."]}}